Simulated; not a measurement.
{"formula": "Sc2ZrNi4Si4", "space_group": "Immm", "property": "Bader charges", "method": {"name": "r²SCAN, with Bader's analysis of the density", "program": "our DFT code", "known_error": "In our tests on over 100 crystals, our DFT code's and VASP's mean charges of an element differed by 0.01 e in the median, and by about 0.3 e at most, in perchlorates, where our DFT code's match a calculation with all the electrons."}, "notes": ["Sites are numbered by element in the order of the structure's list, and are given only where an element's atoms differ by 0.05 e or more.", "A Bader charge is not an oxidation state: in a salt it's usually smaller, and in an alloy it also counts how the atoms share the space.", "Our own script averages the atoms' charges, and gives any maximum of the density on a bond between two like atoms of a non-metal or metalloid to those atoms.", "Electrons between the atoms, as in an electride, count as an atom's unless the density has a maximum there."], "values": {"mean_charges_e": {"Sc": 1.57, "Zr": 1.56, "Ni": -0.58, "Si": -0.59}, "charges_of_unlike_sites_e": {"Si1": -1.0, "Si2": -0.18}, "mean_basin_volumes_Å3": {"Sc": 10.0, "Zr": 14.2, "Ni": 13.5, "Si": 16.5}}, "structure": {"cell": {"a": 3.821, "b": 6.41, "c": 12.604}, "sites": [["Sc", "4i", 0, 0, 0.3737], ["Zr", "2b", 0, 0.5, 0.5], ["Ni", "8l", 0, 0.197, 0.1776], ["Si", "4g", 0, 0.3064, 0], ["Si", "4j", 0.5, 0, 0.2185]], "relaxed_in": "r²SCAN", "starting_structure": "a calculated one from the Open Quantum Materials Database"}, "ground_state": {"method": "r²SCAN", "program": "our DFT code", "energy_above_hull_meV_per_atom": 0, "magnetic_order": "none"}, "run_times": {"this_property": ["Our DFT code, r²SCAN single point with Bader charges (11 atoms, 648 k-points): 53 s on 4 vCPUs (AMD EPYC)."]}}